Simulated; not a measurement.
{"formula": "C17H15NO5", "space_group": "P-1", "property": "orbital make-up of the electronic states", "method": {"name": "r²SCAN+rVV10, with Löwdin's projections of the states", "program": "our DFT code", "known_error": "In our tests on 61 crystals, our DFT code and VASP agreed within 0.05 eV on a centre and 1 point on a share nine times in ten, but another choice of orbitals often changes a share by 10 to 60% of itself, and typically moves a centre by 0.1 eV, or by 0.3 for an early metal's d and 0.7 for a metal's p."}, "notes": ["Our DFT code projects the states on free atoms' orbitals, made orthogonal by Löwdin's method, and our own script averages over energy, so counts and shares are approximate.", "A shell's centre is the mean energy of the middle 80% of its filled states, over all its element's atoms, and its marks are the means around their 10% and 90% points. Its count includes its share of the bonds, so a formally empty shell has one too.", "What a shell has below the lowest energy that is counted, as in the 2s bands of N, O and F, is left out, so its count can be short.", "Energies are from the valence-band top, and states are counted down to −12 eV. A shell may have gaps between its marks, so its centre is a mean and needn't be a level. Weight in a distant band can pull a mark far out, and the centre too.", "The shares of the highest filled and the lowest empty state are means over any states that are degenerate with them. Those within 0.3 eV can differ, since a flatter band nearby can outweigh that state.", "The rest of the states lies in shells that aren't named, such as most elements' outer s, or in no orbital, as between the atoms.", "The remaining notes are on the crystal's structure and ground state.", "In a crystal of molecules, the gap in r²SCAN+rVV10 was typically 35 to 45% narrower than by G₀W₀ in our tests."], "values": {"filled_shells": {"C 2p": {"electrons_per_atom": 2.7, "centre_eV": -4.37, "lower_mark_eV": -8.8, "upper_mark_eV": -0.8}, "H 1s": {"electrons_per_atom": 0.7, "centre_eV": -5.67, "lower_mark_eV": -9.3, "upper_mark_eV": -1.6}, "O 2p": {"electrons_per_atom": 4.3, "centre_eV": -3.68, "lower_mark_eV": -7.9, "upper_mark_eV": -0.8}, "N 2p": {"electrons_per_atom": 1.9, "centre_eV": -7.65, "lower_mark_eV": -8.7, "upper_mark_eV": -6.0}}, "shares_within_0.3_eV_of_the_valence_band_top_percent": {"C 2p": 61, "O 2p": 34, "H 1s": 3, "N 2p": 1, "the rest": 1}, "shares_within_0.3_eV_of_the_conduction_band_bottom_percent": {"O 2p": 44, "N 2p": 27, "C 2p": 26, "H 1s": 1, "the rest": 3}, "shares_of_the_highest_filled_state_percent": {"C 2p": 63, "O 2p": 32, "H 1s": 3, "N 2p": 1, "the rest": 1}, "shares_of_the_lowest_empty_state_percent": {"O 2p": 44, "N 2p": 26, "C 2p": 26, "H 1s": 1, "the rest": 3}}, "structure": {"cell": {"a": 6.784, "b": 10.418, "c": 10.773, "alpha": 68.12, "beta": 78.65, "gamma": 79.24}, "sites": [["C", "2i", 0.0348, 0.3353, 0.009], ["C", "2i", 0.0759, 0.1835, 0.0068], ["C", "2i", 0.1898, 0.3373, 0.2188], ["C", "2i", 0.1888, 0.3847, 0.8773], ["C", "2i", 0.2131, 0.3007, 0.0966], ["C", "2i", 0.2351, 0.5035, 0.3079], ["C", "2i", 0.2303, 0.2327, 0.8749], ["C", "2i", 0.2425, 0.9676, 0.503], ["C", "2i", 0.2403, 0.1946, 0.754], ["C", "2i", 0.2452, 0.0463, 0.5812], ["C", "2i", 0.2513, 0.1486, 0.0937], ["C", "2i", 0.2891, 0.8236, 0.5552], ["C", "2i", 0.2952, 0.9797, 0.712], ["C", "2i", 0.3408, 0.7562, 0.6851], ["C", "2i", 0.3451, 0.8343, 0.7628], ["C", "2i", 0.3649, 0.3506, 0.9639], ["C", "2i", 0.4061, 0.198, 0.9617], ["H", "2i", 0.0395, 0.8831, 0.9773], ["H", "2i", 0.113, 0.6095, 0.9695], ["H", "2i", 0.0761, 0.5084, 0.3524], ["H", "2i", 0.0927, 0.2204, 0.7177], ["H", "2i", 0.1641, 0.4782, 0.7894], ["H", "2i", 0.2003, 0.0184, 0.4028], ["H", "2i", 0.2064, 0.1578, 0.5393], ["H", "2i", 0.2761, 0.0545, 0.1807], ["H", "2i", 0.2848, 0.6062, 0.2683], ["H", "2i", 0.3268, 0.4329, 0.3845], ["H", "2i", 0.3539, 0.2469, 0.6718], ["H", "2i", 0.3735, 0.6439, 0.7242], ["H", "2i", 0.3809, 0.7853, 0.8651], ["H", "2i", 0.4791, 0.4181, 0.9474], ["H", "2i", 0.4456, 0.8581, 0.0579], ["O", "2i", 0.1081, 0.2703, 0.3291], ["O", "2i", 0.2292, 0.803, 0.361], ["O", "2i", 0.263, 0.4569, 0.1944], ["O", "2i", 0.2979, 0.0459, 0.797], ["O", "2i", 0.3049, 0.6136, 0.527], ["N", "2i", 0.2733, 0.7417, 0.4766]], "relaxed_in": "r²SCAN+rVV10", "starting_structure": "a measured one from the Crystallography Open Database"}, "ground_state": {"method": "r²SCAN+rVV10", "program": "our DFT code", "energy_above_hull_meV_per_atom": 440, "magnetic_order": "none"}, "run_times": {"this_property": ["Our DFT code, r²SCAN+rVV10 single point with density of states (76 atoms, 36 k-points, 324-point k-mesh for the density of states): 2.8 min on 16 vCPUs (AMD EPYC)."]}}